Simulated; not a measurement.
{"material": "amorphous SiO₂/largely crystalline HfO₂ with an oxide layer of 75% B and 25% Tm", "family": "dipole layers between amorphous silica and largely crystalline hafnia", "design": {"dopant": "Tm", "codopant": "B", "share": 75}, "added_cations_1e14_per_cm2": {"B": 5.44, "Tm": 1.81}, "method": "Learned potentials made this structure. NEP89 quenched the two films, and PET-MAD relaxed them, and then, with every mass set to 25 u, melted the middle of the stack at 5000 K, held it at 3200 K for 4.5 ps, cooled it to 1400 K in 9 ps and then to 100 K, and relaxed it. r²SCAN in our DFT code at 500 eV (PAW, Γ point, dipole correction) then relaxed it for up to 12 steps, towards 0.12 eV/Å. Atoms tagged 0 stayed where the potentials put them, and those tagged 2 moved as one body. The undoped stacks' and crystalline oxides' values were calculated beforehand in our DFT code, with the same PAW files. A threshold shift is the vacuum step of a blank, which is the same stack with a layer of HfO₂, less this stack's. The learned potential is poor for open 4f shells, so it melted Lu in place of Tm, and only the DFT relaxation tells the two apart. There Tm is trivalent, with its 4f electrons held in the core, so their levels are left out of the gap.", "check_against_measurements": "This method missed its check: for six elements, differences between mean shifts were 0.32 V off, where 0.25 was allowed and predicting no change gives 0.44. That supports a large change's direction, and not its size. The other quantities are unchecked. No measured shift was compared for B. No measured shift was compared for Tm.", "limits": "There is no silicon channel, gate metal or fixed charge, and the layer was put at the interface by hand. The potentials have no explicit long-range electrostatics. PET-MAD's energies favour large dipoles more than r²SCAN's do, so it probably exaggerates differences between layers. The slab's free faces can set its gap. The melt's height is fixed by an assumed volume for each oxide, which the added thickness mostly repeats.", "note": "This is one small glass. Its step scatters from glass to glass by 0.6 to 1.2 V, depending on the layer, so only the mean of many is a prediction. A state's shares are as our DFT code divides it among the atoms, and another division would give other shares.", "caution": "Some of these results are doubtful; see the notes after them.", "zero_of_the_shifts": "The blank only adds HfO₂ to HfO₂, which should shift nothing, yet its vacuum step lies 0.26 ± 0.05 V from that of the stack with no layer, for an unknown cause. So the zero of these shifts is unsure by about that much, and those from the blank were mostly more negative than the measured ones. This layer's mean shift is negative from the blank and positive from the stack with no layer, so the calculation doesn't show which way it moves a threshold.", "threshold_shift_of_all_cells_V": {"mean": -0.228, "standard_error": 0.086, "cells": 127, "mean_from_the_stack_with_no_layer": 0.036}, "r2SCAN": {"vacuum_step_hafnia_less_silica_eV": -1.294, "slab_gap_eV": 3.713, "highest_filled_state_shares": {"O": 0.93, "Si": 0.0, "Hf": 0.07, "B": 0.0, "Tm": 0.0}, "lowest_empty_state_shares": {"O": 0.41, "Si": 0.0, "Hf": 0.58, "B": 0.02, "Tm": 0.0}, "threshold_shift_V": -0.332, "largest_force_left_eV_per_angstrom": 0.056, "dopants": {"B": {"effective_coordination_number": 2.95, "oxygen_bond_angstrom": 1.371, "share_of_its_oxygens_on_Si": 0.11, "share_of_its_oxygens_on_Hf": 0.89}, "Tm": {"effective_coordination_number": 4.99, "oxygen_bond_angstrom": 2.193, "share_of_its_oxygens_on_Si": 0.64, "share_of_its_oxygens_on_Hf": 0.64}}, "Si_O_Si_bridges": 40, "oxygens_on_one_Si": 16, "O_O_bonds": 0}, "structure_from_the_learned_potentials": {"cell_angstrom": [10.5, 10.5, 29.0], "elements": "O Si O O O O O O O O O O O Si Si Si O O Si Si O O O O Si Si O Si Si O Si O Si O O O O Si O Si Si O O O Si O O O O O Si O O O O O O O Si O Si O Si O O Si Si Si Si O O O O Hf O O O Hf O O O Hf O O Hf O O Hf Hf O O Hf O O O O Hf O O O O Hf Hf O Hf O Hf Hf O Hf O O O Hf O O Hf O O Hf O O O Hf Hf O Hf O O O O Hf Hf O O Hf O O O O O Hf O O O O O B O O O Tm B O B B O O Tm O B O O B", "tags": "10011000111011110011001000001110011011000111110101101001111000011100110012112122211122112221111112212122222121121222112122112111221221122111222111111111111111111111", "positions_angstrom": [[7.355, 7.656, 12.129], [8.002, 7.991, 6.283], [7.133, 3.147, 7.654], [7.887, 6.483, 9.556], [1.138, 4.711, 12.525], [8.863, 3.274, 5.746], [6.727, 7.056, 5.896], [1.797, 2.548, 8.733], [9.326, 5.859, 11.69], [3.969, 3.969, 12.285], [2.752, 8.162, 9.666], [3.029, 1.208, 6.819], [0.39, 10.115, 12.549], [4.784, 10.492, 12.317], [1.799, 9.37, 16.19], [0.64, 8.741, 13.421], [7.755, 9.486, 5.621], [6.931, 1.698, 5.397], [5.503, 4.478, 12.194], [6.102, 7.154, 16.749], [6.109, 5.636, 8.029], [7.339, 0.576, 7.757], [0.343, 1.427, 10.704], [2.779, 5.827, 8.634], [5.842, 5.8, 6.442], [6.678, 1.872, 8.524], [9.803, 2.257, 8.202], [6.895, 0.259, 6.199], [4.234, 8.768, 9.624], [0.723, 9.128, 15.001], [0.193, 5.136, 11.259], [10.271, 7.116, 8.414], [10.006, 3.238, 6.883], [1.055, 6.273, 10.506], [6.688, 3.335, 12.204], [5.298, 10.439, 6.201], [5.847, 5.341, 10.791], [7.22, 1.902, 11.64], [10.113, 4.796, 7.329], [2.876, 5.554, 7.035], [8.895, 7.682, 9.072], [7.211, 2.016, 10.016], [8.698, 1.445, 12.169], [4.607, 9.427, 11.056], [8.903, 7.443, 11.869], [10.011, 2.086, 15.746], [8.03, 8.326, 7.867], [3.465, 6.44, 11.43], [1.516, 6.285, 6.45], [5.56, 5.623, 13.409], [10.302, 1.086, 12.218], [4.183, 9.732, 8.366], [6.173, 0.754, 12.016], [0.881, 2.665, 6.234], [4.234, 6.1, 6.311], [9.279, 8.344, 10.495], [1.911, 7.765, 13.119], [0.445, 1.998, 13.441], [2.546, 6.608, 10.063], [3.01, 3.944, 6.841], [10.464, 6.344, 6.99], [6.355, 4.455, 5.627], [4.367, 0.51, 7.404], [8.831, 6.164, 18.059], [10.446, 3.899, 10.247], [6.308, 6.218, 9.506], [2.219, 2.569, 7.153], [7.271, 3.165, 6.041], [0.336, 2.512, 9.496], [5.394, 7.595, 9.63], [9.401, 7.14, 5.984], [5.075, 1.674, 8.307], [7.035, 9.881, 19.852], [9.08, 10.073, 23.175], [8.698, 1.079, 18.613], [4.106, 5.193, 19.486], [5.58, 8.609, 21.782], [8.399, 4.56, 16.622], [2.08, 0.832, 21.595], [2.081, 3.357, 21.783], [7.331, 0.866, 23.551], [5.153, 0.152, 19.549], [1.635, 2.793, 17.819], [6.544, 1.028, 14.952], [7.329, 7.49, 22.072], [3.828, 6.117, 23.543], [1.463, 0.415, 16.699], [5.126, 10.181, 15.557], [2.081, 10.074, 23.176], [3.831, 8.925, 23.603], [9.078, 0.826, 21.592], [5.305, 3.747, 19.047], [1.533, 3.142, 15.126], [9.012, 3.24, 18.152], [3.209, 10.351, 18.452], [0.522, 7.741, 19.986], [2.241, 4.504, 16.582], [3.83, 0.867, 23.547], [2.08, 8.607, 21.784], [4.077, 3.583, 17.191], [5.581, 6.083, 21.59], [3.338, 1.514, 17.357], [3.83, 2.242, 22.076], [9.08, 3.352, 21.787], [5.58, 4.826, 23.172], [7.327, 3.676, 23.602], [3.829, 7.493, 22.073], [0.08, 1.561, 17.62], [7.329, 8.924, 23.598], [2.539, 5.836, 13.267], [5.292, 0.662, 17.494], [0.332, 3.674, 23.602], [3.665, 1.23, 15.46], [5.581, 10.075, 23.175], [9.082, 8.604, 21.784], [0.328, 6.115, 23.552], [8.963, 9.939, 19.813], [7.053, 6.068, 15.914], [9.084, 6.076, 21.591], [2.147, 9.27, 19.692], [2.074, 6.081, 21.593], [3.831, 3.676, 23.601], [3.849, 9.707, 20.648], [0.321, 6.906, 18.238], [0.33, 7.487, 22.077], [0.173, 5.105, 16.886], [5.43, 4.687, 15.674], [3.327, 9.146, 15.846], [0.331, 8.923, 23.603], [7.33, 6.118, 23.543], [7.299, 3.329, 15.414], [2.08, 4.825, 23.175], [7.329, 2.239, 22.077], [6.499, 4.289, 17.593], [3.303, 7.436, 19.679], [0.331, 2.238, 22.076], [5.58, 3.359, 21.781], [3.449, 4.812, 14.901], [1.307, 8.427, 17.476], [0.418, 0.074, 19.275], [5.583, 0.833, 21.594], [9.08, 4.824, 23.175], [0.328, 0.864, 23.547], [8.975, 8.377, 18.491], [3.534, 0.917, 12.517], [9.772, 7.937, 13.135], [5.051, 9.396, 13.514], [0.087, 5.472, 15.474], [9.421, 5.192, 14.933], [4.703, 6.356, 16.693], [2.135, 5.824, 18.314], [3.25, 2.543, 13.757], [0.423, 2.388, 14.779], [6.768, 7.349, 18.257], [8.209, 2.369, 18.856], [3.21, 6.176, 19.19], [1.299, 5.941, 15.088], [7.177, 2.614, 19.724], [5.395, 7.548, 12.354], [5.268, 2.985, 14.49], [8.118, 7.317, 18.288], [4.283, 2.082, 19.618], [6.164, 8.591, 16.079], [6.431, 2.352, 14.921]]}, "structure_after_r2SCAN": {"cell_angstrom": [10.5, 10.5, 29.0], "elements": "O Si O O O O O O O O O O O Si Si Si O O Si Si O O O O Si Si O Si Si O Si O Si O O O O Si O Si Si O O O Si O O O O O Si O O O O O O O Si O Si O Si O O Si Si Si Si O O O O Hf O O O Hf O O O Hf O O Hf O O Hf Hf O O Hf O O O O Hf O O O O Hf Hf O Hf O Hf Hf O Hf O O O Hf O O Hf O O Hf O O O Hf Hf O Hf O O O O Hf Hf O O Hf O O O O O Hf O O O O O B O O O Tm B O B B O O Tm O B O O B", "tags": "10011000111011110011001000001110011011000111110101101001111000011100110012112122211122112221111112212122222121121222112122112111221221122111222111111111111111111111", "positions_angstrom": [[7.256, 7.603, 12.04], [8.002, 7.991, 6.283], [7.133, 3.147, 7.654], [7.875, 6.488, 9.545], [1.054, 4.637, 12.473], [8.863, 3.274, 5.746], [6.727, 7.056, 5.896], [1.797, 2.548, 8.733], [9.271, 5.827, 11.638], [3.864, 3.967, 12.099], [2.689, 8.166, 9.597], [3.029, 1.208, 6.819], [0.221, 10.085, 12.435], [4.684, 10.529, 12.2], [1.602, 9.482, 16.03], [0.468, 8.744, 13.33], [7.755, 9.486, 5.621], [6.931, 1.698, 5.397], [5.394, 4.465, 12.112], [5.838, 7.238, 16.583], [6.109, 5.636, 8.029], [7.339, 0.576, 7.757], [0.267, 1.407, 10.644], [2.779, 5.827, 8.634], [5.842, 5.8, 6.442], [6.678, 1.872, 8.524], [9.803, 2.257, 8.202], [6.895, 0.259, 6.199], [4.188, 8.74, 9.584], [0.508, 9.16, 14.89], [0.133, 5.108, 11.207], [10.271, 7.116, 8.414], [10.006, 3.238, 6.883], [1.035, 6.264, 10.525], [6.588, 3.327, 12.182], [5.298, 10.439, 6.201], [5.807, 5.33, 10.746], [7.141, 1.915, 11.602], [10.113, 4.796, 7.329], [2.876, 5.554, 7.035], [8.895, 7.682, 9.072], [7.232, 2.069, 9.993], [8.603, 1.449, 12.15], [4.524, 9.394, 11.014], [8.81, 7.396, 11.824], [9.757, 2.138, 15.515], [8.03, 8.326, 7.867], [3.429, 6.494, 11.395], [1.516, 6.285, 6.45], [5.422, 5.6, 13.344], [10.189, 1.068, 12.131], [4.183, 9.732, 8.366], [6.081, 0.748, 11.861], [0.881, 2.665, 6.234], [4.234, 6.1, 6.311], [9.25, 8.336, 10.501], [1.76, 7.824, 12.998], [0.394, 1.977, 13.316], [2.507, 6.623, 10.032], [3.01, 3.944, 6.841], [10.464, 6.344, 6.99], [6.355, 4.455, 5.627], [4.367, 0.51, 7.404], [8.565, 6.22, 17.884], [10.418, 3.897, 10.18], [6.294, 6.227, 9.497], [2.219, 2.569, 7.153], [7.271, 3.165, 6.041], [0.327, 2.504, 9.466], [5.356, 7.586, 9.598], [9.401, 7.14, 5.984], [5.075, 1.674, 8.307], [6.723, 9.886, 19.576], [8.73, 10.133, 22.845], [8.352, 1.117, 18.292], [3.76, 5.253, 19.236], [5.23, 8.67, 21.452], [8.138, 4.646, 16.425], [1.73, 0.893, 21.265], [1.731, 3.418, 21.454], [6.98, 0.927, 23.221], [4.845, 0.206, 19.29], [1.333, 2.884, 17.65], [6.345, 1.114, 14.752], [6.979, 7.551, 21.742], [3.478, 6.177, 23.213], [1.214, 0.531, 16.484], [4.917, 10.298, 15.41], [1.73, 10.135, 22.847], [3.481, 8.985, 23.273], [8.728, 0.887, 21.262], [4.992, 3.823, 18.824], [1.308, 3.211, 15.005], [8.72, 3.293, 17.94], [2.97, 10.394, 18.167], [0.169, 7.834, 19.678], [1.975, 4.583, 16.415], [3.48, 0.927, 23.217], [1.73, 8.668, 21.454], [3.797, 3.661, 16.987], [5.231, 6.144, 21.26], [3.046, 1.613, 17.14], [3.48, 2.302, 21.746], [8.73, 3.413, 21.457], [5.23, 4.886, 22.842], [6.977, 3.737, 23.272], [3.478, 7.554, 21.744], [-0.208, 1.647, 17.411], [6.979, 8.985, 23.269], [2.356, 5.909, 13.156], [5.037, 0.8, 17.282], [-0.019, 3.734, 23.272], [3.43, 1.313, 15.256], [5.231, 10.136, 22.845], [8.732, 8.664, 21.454], [-0.023, 6.175, 23.222], [8.631, 9.991, 19.493], [6.818, 6.176, 15.754], [8.733, 6.137, 21.261], [1.833, 9.373, 19.404], [1.724, 6.142, 21.263], [3.481, 3.736, 23.272], [3.5, 9.814, 20.395], [0.035, 7.012, 17.943], [-0.02, 7.548, 21.747], [-0.118, 5.152, 16.674], [5.194, 4.766, 15.47], [3.117, 9.241, 15.646], [-0.019, 8.984, 23.273], [6.979, 6.178, 23.213], [7.046, 3.422, 15.232], [1.73, 4.886, 22.845], [6.979, 2.3, 21.747], [6.227, 4.38, 17.41], [3.016, 7.522, 19.441], [-0.02, 2.299, 21.746], [5.23, 3.419, 21.451], [3.208, 4.885, 14.722], [1.114, 8.554, 17.319], [0.1, 0.186, 19.004], [5.233, 0.893, 21.265], [8.73, 4.885, 22.846], [-0.022, 0.925, 23.217], [8.677, 8.469, 18.118], [3.436, 0.963, 12.34], [9.617, 7.899, 13.12], [4.936, 9.47, 13.424], [-0.182, 5.519, 15.26], [9.162, 5.234, 14.702], [4.441, 6.449, 16.462], [1.83, 5.944, 18.068], [2.986, 2.6, 13.535], [0.235, 2.431, 14.626], [6.49, 7.369, 18.103], [7.882, 2.398, 18.576], [2.898, 6.264, 18.953], [1.038, 6.01, 14.915], [6.848, 2.624, 19.446], [5.3, 7.573, 12.331], [5.007, 3.044, 14.335], [7.843, 7.374, 18.056], [3.941, 2.154, 19.356], [5.932, 8.695, 15.969], [6.187, 2.434, 14.743]]}, "notes_on_the_results": {"known_limit": "Where our DFT code holds a lanthanide's 4f shell in the core, it uses pslibrary's PAW files with an added f projector. That projector was set by agreement with VASP, so a repeat in VASP isn't wholly independent. "}, "run_times": ["melt and quench of 2 cells with the learned potential PET-MAD, 64 runs (164 atoms): 2,099 to 4,952 s each on 4 vCPUs (AMD EPYC, Intel Xeon).", "r²SCAN relaxation in our DFT code, 128 runs (164 atoms): 104 to 811 s each on 16 vCPUs (AMD EPYC, Intel Xeon).", "HSE06 single point in our DFT code, 4 runs (164 atoms): 453 to 1,046 s each on 16 vCPUs (AMD EPYC, Intel Xeon)."]}